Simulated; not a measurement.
{"formula": "YScAg4", "space_group": "Cmmm", "property": "plasma frequency and Fermi velocity", "method": {"name": "r²SCAN", "program": "The DFT code and BoltzTraP2 26.3.1", "known_error": "In our tests on 28 metals, its plasma frequencies missed the measured ones by 13% in the median and were mostly too high, most of all in the magnets Fe and FeSn, at 1.7 and 2.6 times the measured."}, "notes": ["BoltzTraP2 interpolated the bands from 290 irreducible k-points. The sums over the Fermi surface are at 300 K, without spin–orbit coupling. The plasma frequency is Drude's, unscreened. All electrons are taken to have one mean free path λ, which isn't calculated. Correlations that make electrons heavier are left out."], "structure": {"cell": {"a": 5.138, "b": 9.079, "c": 5.123}, "sites": [["Y", "2a", 0, 0, 0], ["Sc", "2c", 0.5, 0, 0.5], ["Ag", "4i", 0, 0.3339, 0], ["Ag", "4j", 0, 0.1732, 0.5]], "relaxed_in": "r²SCAN", "starting_structure": "a calculated one from the Alexandria database"}, "values": {"plasma_frequency_eV": 4.02, "rms_fermi_velocity_1e5_m_per_s": 5.76, "resistivity_times_mean_free_path_1e-16_ohm_m2": 18.9, "lowest_plasma_frequency_eV": 3.73, "highest_plasma_frequency_eV": 4.24, "resistivity_times_mean_free_path_along_best_axis_1e-16_ohm_m2": 18.1, "resistivity_times_mean_free_path_along_worst_axis_1e-16_ohm_m2": 20.5}, "ground_state": {"method": "r²SCAN", "program": "dft", "energy_above_hull_meV_per_atom": 13, "magnetic_order": "none"}, "notes_on_the_results": {"notes": ["The plasma frequency is 4.24 eV along a, 4.06 along c and 3.73 along b, with a root mean square of 4.02. On their own k-mesh, these sums have 0.37 states per eV and atom at the Fermi level.", "The resistivity times λ is 18.1 × 10⁻¹⁶ Ω m² along c, 18.4 along a and 20.5 along b, with a harmonic mean of 18.9."]}, "run_times": {"this_property": ["r²SCAN single point with band energies (6 atoms, 448 k-points, bands at 117 k-points): 29 s on 4 vCPUs (Intel Xeon).", "r²SCAN single point with band energies, 2 runs (6 atoms, 448 k-points): 5 s (bands at 290 k-points) and 11 s (bands at 320 k-points) on 16 vCPUs.", "BoltzTraP2, band interpolation and Boltzmann transport, 2 runs (6 atoms, 4 bands): 5 s (117 irreducible k-points) and 5 s (290 irreducible k-points) on 4 vCPUs (AMD EPYC).", "Together these used 6.9 vCPU-minutes."]}}